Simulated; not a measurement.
{"formula": "CaHgGa2Cl8", "space_group": "R-3", "property": "effective masses", "method": {"name": "r²SCAN+rVV10 without spin–orbit coupling or phonons, as the bare bands' conductivity masses, averaged over each edge's carriers at 300 K", "program": "The DFT code and BoltzTraP2 26.3.1", "known_error": "We have no test on bands as narrow as its holes', whose masses depend strongly on the functional, and whose real carriers often hop as small polarons, while in our tests the electrons' masses of 12 semiconductors were 8% off HSE06's."}, "notes": ["A carrier's mass is the harmonic mean over directions.", "The distance to the next band is the least at one k-point, among the states within 0.1 eV of the edge.", "Spin–orbit coupling on its heavy atoms can change the masses markedly.", "Values are capped at 50 mₑ. A heavier mass is only rough, and the interpolation's noise can make it far too light.", "Coordinates of k are in the reciprocal axes of the conventional cell.", "The remaining notes are on the crystal's structure and ground state.", "The gap of a halide in r²SCAN+rVV10 is typically 25 to 35% too narrow, by our tests."], "caution": "The crystal's structure or ground state is in some doubt; see the notes after the results.", "values": {"electron_mass_mₑ": 2.9, "electron_masses_by_direction_mₑ": {"in the ab plane": 2.1, "along c": 13}, "electron_density_of_states_mass_mₑ": 5.6, "effective_density_of_conduction_states_at_300_K_per_cm3": 3.3e+20, "conduction_bottom_at": "Γ", "distance_to_the_next_conduction_band_eV": 0.03, "hole_mass_mₑ": 8.3, "hole_masses_by_direction_mₑ": {"in the ab plane": 5.5, "along c": "over 50"}, "hole_density_of_states_mass_mₑ": 15, "effective_density_of_valence_states_at_300_K_per_cm3": 1.5e+21, "valence_top_at": "zone-boundary point k = (0.5, 0, 0.5)", "distance_to_the_next_valence_band_eV": 1.86}, "structure": {"cell": {"a": 6.417, "c": 27.342}, "sites": [["Ca", "3a", 0, 0, 0], ["Hg", "3b", 0, 0, 0.5], ["Ga", "6c", 0, 0, 0.2448], ["Cl", "6c", 0, 0, 0.1674], ["Cl", "18f", 0.014, 0.3262, 0.2758]], "relaxed_in": "r²SCAN+rVV10", "starting_structure": "a calculated one from the Alexandria database"}, "ground_state": {"method": "r²SCAN+rVV10", "program": "dft", "energy_above_hull_meV_per_atom": 51, "magnetic_order": "none"}, "notes_on_the_results": {"notes": ["Holes, whose edge lies at the zone-boundary point k = (0.5, 0, 0.5): 5.55 mₑ in the ab plane and 340 along c, with a harmonic mean of 8.25. Their density-of-states mass, with all bands and valleys, is 15.2 mₑ. At the edge's own wavevector, the next band lies 1.91 eV lower. Among the states within 0.1 eV of the edge, that vertical distance falls to about 1.86 eV.", "The remaining notes are on the crystal's structure and ground state.", "The crystal's relaxation moved far from the starting structure."]}, "run_times": {"this_property": ["r²SCAN+rVV10 single point with band energies, 5 runs (12 atoms, 32 k-points): from 10 s (bands at 35 k-points) to 41 s (bands at 320 k-points) on 16 vCPUs, summing to 97 s.", "BoltzTraP2, band interpolation and Boltzmann transport (12 atoms, 3 bands, 530 irreducible k-points): 4 s on 4 vCPUs (AMD EPYC).", "Together these used 26 vCPU-minutes."]}}